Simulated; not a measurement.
{"title": "A matched pair for the selective deposition of HfO₂: HfCl₄, with AcOH as the inhibitor, on Cu(111) and on Al₂O₃", "precursor": "HfCl₄ [hafnium tetrachloride]", "inhibitor": "AcOH [acetic acid]", "co-reactant": "H₂O [water]", "series": ["Selective deposition: HfCl₄ [hafnium tetrachloride], after each inhibitor, on two surfaces. The first is bare Cu(111), and the second is amorphous Al₂O₃ with 7.2 OH per nm²", "Selective deposition: HfCl₄ [hafnium tetrachloride], after AcOH [acetic acid], on two surfaces. The first is bare Cu(111), and the second is each member in turn"], "method": "Plane-wave PAW DFT, on periodic slabs. Learned potentials quenched any glass and proposed the poses and paths, and r²SCAN+rVV10 refined the lowest, so it gives the structures, bond lengths and charges. The other functionals' energies are single points on those structures, with hybrids only where the slab has a gap. A lower pose or path may exist, and only a few sorts of first reaction were searched. On a layer those were up to three sorts at what is left of the surface, and one attack on the inhibitor.", "known_errors": "Such calculations failed our test of whether they predict a measured selectivity. A kinetic rule, which we fixed beforehand, turned their energies into a call of growth on one surface, on the other, or with no selectivity. It was right for 22 of 50 published cases (44%), where always saying “no selectivity” is right for 25. Of the 25 selective cases it got 6 and had 3 backwards, and it called 9 of the other 25 selective. Where all the functionals agreed it was right for 19 of 38. On 24 further cases it got 11, as does that same guess. This tests the slabs, the energies and that rule together, and says nothing of any one energy's accuracy. The simpler comparisons of rates that are given here weren't tested themselves, and neither they nor the methods' agreement should be read as a forecast of whether or where a film grows. Each surface is one small, ideal patch, which is taken to stay as it is. A rate is that of the most reactive site that was found, however scarce, so a face with few such sites can seem as reactive as one with many. Steps, grain boundaries, dirt, later reactions, the precursor's decomposition in the gas and the growth of nuclei are left out, so a ratio of first steps' rates isn't a film's selectivity. This method's transition states missed our check against measurements: r²SCAN+rVV10 put 18 of 19, mostly of small molecules on silicon and metals, lower against the gas than experiments do, and was off by 0.38 eV on average (76% of their mean size, or 3.7 decades in a rate at 250 °C), and rev-vdW-DF2 by 0.30 eV (59%). A second check judged r²SCAN+rVV10's mean errors by pass marks that we fixed beforehand. Its measurements are mostly of small molecules, and its desorptions mostly of weakly bound ones, near 200 K. The 55 free-energy barriers to desorption from metals were 22% off, mostly too high, which passes, but is no better than guessing one value for all (rev-vdW-DF2 was 30% off, mostly too low, and misses). Without Au and Ag r²SCAN+rVV10's error is 32%, which would miss. The 31 on bare oxides and graphite were 18% off, which passes (rev-vdW-DF2 was 29% off, and misses). The 20 prefactors of desorption were 1.5 decades off, mostly too high, which only just passes, but is no better than guessing one value for all. The 16 free-energy barriers to a first reaction on metals were 26% off, mostly too low, which misses (rev-vdW-DF2 was 26% off, mostly too low, and misses). The 14 free-energy barriers to a layer's decomposition on metals were 51% off, mostly too high, which misses, and is no better than guessing one value for all (rev-vdW-DF2 was 50% off, and misses). The worst was four times too high, in a perfect layer that left its fragments no free site, and 3 more layers gave no value. The 10 chances that a precursor reacts at a collision were 4.2 decades off, too high in 8, which misses, and is no better than guessing one value for all (rev-vdW-DF2 was 4.0 decades off, too high in 8, and misses). About half of those references are our estimates from the dose that saturates a face, whereas the calculation is for its best site. The 12 chances that H₂ or CH₄ reacts at a collision with a metal were 1.6 decades off, too high in 12, which passes (rev-vdW-DF2 was 1.0 decades off, too high in 10, and passes). The 43 full layers' densities were 27% off, which misses. On metals the outcome was right for 42 of 43 molecules that react on heating, and 18 of 27 that leave whole, which misses. Another 5 of its slowest cases hadn't ended. No rate was checked for a precursor of Mo, Ru or Hf, on a native oxide, or for any precursor on a layer. The Al₂O₃ slab isn't in its lowest form. The values here count from the slab as it was prepared, unless they say otherwise.", "definitions": "Energies are electronic ones, in eV, with no zero-point term. A binding energy, a top and a reaction energy count from the surface and the molecule apart, and are negative where they lie lower. A reaction's top is its highest saddle, or what stands in for one, and its products may lie higher still. Its barrier is that top above the whole molecule's bound state, as it's given. No barrier was searched between that state and the gas or a path's start, so the desorption barrier is taken as the binding's size. A reaction's values are those of the site where its path was followed, and its product may lie lower at another. A table of the fastest reaction's rates takes each method's own fastest at each temperature. But on a layer each reaction's way in from the gas was followed too, and gives the top where it's the harder step. A layer's loss counts from the intact layer, with any co-reactant apart. It's that of one of the better-held molecules, so a weaker one may go sooner, and the last ones later. A method that has no value for it is given r²SCAN+rVV10's in the fates. Those and the uptakes are a freshly dosed layer's, before any co-reactant. A star marks what is bound to the surface, and ·H a molecule or ligand that has taken up a hydrogen.", "rates": {"about": "Rates are by transition-state theory, from each named method's energies on r²SCAN+rVV10's structures, with a value for each temperature. The spread is the range of the methods' logarithms. rev-vdW-DF2 and optB88-vdW are close kin, so their agreement shows little. Gases are ideal, with their translation, rigid rotation, symmetry number and spin. Calculated vibrations are r²SCAN+rVV10's harmonic ones, of the whole molecule and of the surface's light atoms that it engages. A small imaginary one counts as real, and any under 50 cm⁻¹ is raised to that. Vibrations from the clean face are r²SCAN+rVV10's harmonic ones for the same sort of state without the inhibitor, so they leave out any entropy that crowding takes. Estimated vibrations come from a rule of ours, which turns a gas's rigid motions into soft vibrations and is fitted to calculated ones, so their prefactors are only typical ones. On 919 calculated states, most of them outside that fit, it misses the free energy's thermal part by 12% on average (about 13-fold in a rate at 280 °C), and by far more with bulky ligands, so it's shifted to match a like calculated state where there is one. Every site is taken to cover 0.2 nm², to match the calculated one, to ignore its neighbours and to trap each molecule that strikes it while it's empty. Desorption follows from that by detailed balance. “At once” marks a constant over kT/h, about 10¹³ s⁻¹, where this theory fails and no spread is given. A reaction's rate is how fast an unreacted site is converted for good, if that were its only reaction. A product can fall back until its by-product leaves, or until a further step uses it up, which is assumed to take a second. Only the time that a site spends unreacted is counted, so a rate can exceed that step's. A layer's group that leaves as a molecule counts as lost only once it's in the gas. An H atom that splits off an arriving molecule on a metal is assumed not to return. The rate includes the wait for a molecule, so it can't exceed the collisions, and methods that all reach that limit may still differ on the barrier. Tunnelling, other conformers and a weakly bound molecule's free gliding are left out, so the spread isn't the whole error. These are single steps on an ideal face, and not rates of growth.", "celsius": [150, 250, 350], "pressures_Pa": {"precursor": 10, "inhibitor": 100, "co-reactant": 100}}, "surfaces": {"Cu(111)": {"is": "bare Cu(111)", "work_function_eV": {"r²SCAN+rVV10": 4.93}}, "Al₂O₃": {"is": "amorphous Al₂O₃ with 7.2 OH per nm²", "note": "This is one patch of 1.1 nm² of one glass, whose sites differ from each other and from other patches'.", "slab's_band_edges_from_the_vacuum_eV": {"r²SCAN+rVV10": {"highest_filled": -6.72, "lowest_empty": -2.14}, "HSE06-D3(BJ)": {"highest_filled": -7.6, "lowest_empty": -1.92}}}}, "precursor_on_the_clean_surfaces": {"Cu(111)": {"cell": "0.88 nm², 64 atoms before the gas, 4×4 k-points and 510 eV", "whole_molecule": {"held_by": "4 bonds between its Hf and the face's Cu and 3 bonds between its Cl and the face's Cu", "shortest_distances_Å": {"its Hf to the face's Cu": 2.51, "its Cl to the face's Cu": 2.43}, "its_most_stretched_bond": "Hf–Cl, by 8%", "bader_charge_of_the_bound_molecule_e": -0.3, "binding_energy_eV": {"r²SCAN+rVV10": -1.24, "rev-vdW-DF2": -0.72, "optB88-vdW": -0.78, "spread": "0.52 eV (42%)"}, "vibrations": "calculated", "desorption": {"log10_prefactor_per_second_at_250_C": 16.5, "log10_rate_constant_per_second": {"r²SCAN+rVV10": [3.0, 5.6, 7.4], "rev-vdW-DF2": [9.2, 10.6, 11.6], "optB88-vdW": [8.5, 10.1, 11.1], "spread": [6.2, 5.0, 4.2]}}}, "fastest_reaction_by_r²SCAN+rVV10_at_250_C": {"equation": "HfCl₄ → HfCl₃* + Cl*", "doubts": ["Some of these results are doubtful; see the notes after them."], "sort": "scission of its Hf–Cl bond", "lengths_at_its_top_Å": {"Hf–Cl, parting": 2.95}, "bader_charge_of_the_gas's_atoms_at_its_end_e": -0.21, "reaction_energy_eV": {"r²SCAN+rVV10": -1.19, "rev-vdW-DF2": -0.71, "optB88-vdW": -0.77, "spread": "0.48 eV (40%)"}, "vibrations": "calculated", "log10_prefactor_per_second_at_250_C": 12.8, "notes_on_the_results": {"doubts": ["By r²SCAN+rVV10 at 250 °C its product mostly falls back, so its rate rests on the assumed further step, and would be higher if that is quicker, as when its parts move apart on the metal or one of them desorbs."]}}}, "Al₂O₃": {"doubts": ["Some of these results are doubtful; see the notes after them."], "whole_molecule": {"held_by": "3 bonds between its Hf and the face's O, 1 bond between its Cl and the face's Al and 2 hydrogen bonds between its Cl and the face's H", "shortest_distances_Å": {"its Hf to the face's O": 2.19, "its Cl to the face's Al": 2.37, "its Cl to the face's H": 2.22}, "its_most_stretched_bond": "Hf–Cl, by 13%", "bader_charge_of_the_bound_molecule_e": -0.18, "binding_energy_eV": {"r²SCAN+rVV10": -2.61, "rev-vdW-DF2": -2.15, "optB88-vdW": -2.37, "HSE06-D3(BJ)": -2.77, "ωB97M-V": -2.84, "spread": "0.69 eV (26%)"}, "vibrations": "calculated", "desorption": {"log10_prefactor_per_second_at_250_C": 18.3, "log10_rate_constant_per_second": {"r²SCAN+rVV10": [-11.1, -1.6], "rev-vdW-DF2": [-5.6, -1.0, 2.0], "optB88-vdW": [-8.2, -3.1, 0.3], "HSE06-D3(BJ)": [-12.9, -6.9, -2.9], "ωB97M-V": [-13.8, -7.7, -3.5]}}}, "fastest_reaction_by_r²SCAN+rVV10_at_250_C": {"equation": "O–H* + HfCl₄ → O–HfCl₃* + HCl", "doubts": ["Some of these results are doubtful; see the notes after them."], "sort": "exchange of its Cl with the face's O–H", "lengths_at_its_top_Å": {"O–H, parting": 3.24, "H–Cl, forming": 1.29, "Hf–O, forming": 2.02}, "reaction_energy_with_the_by_product_in_the_gas_eV": {"r²SCAN+rVV10": -1.43, "rev-vdW-DF2": -1.12, "optB88-vdW": -1.25, "HSE06-D3(BJ)": -1.62, "ωB97M-V": -1.66, "spread": "0.54 eV (38%)"}, "desorption_barrier_of_the_by_product_eV": {"r²SCAN+rVV10": 0.29, "rev-vdW-DF2": 0.22, "optB88-vdW": 0.28, "HSE06-D3(BJ)": 0.29, "ωB97M-V": 0.26, "spread": "0.07 eV (24%)"}, "vibrations": "calculated", "log10_prefactor_per_second_at_250_C": 14.3, "notes_on_the_results": {"doubts": ["Its saddle is very loose, or another motion's."]}}, "other_reactions": [{"equation": "HfCl₄ → HfCl₃* + Cl*", "doubts": ["Some of these results are doubtful; see the notes after them."], "r²SCAN+rVV10": {"reaction_energy_eV": -2.44}, "notes_on_the_results": {"doubts": ["At 250 °C its product mostly falls back.", "Its product is only a shoulder just past the saddle, and no settled form of it was found."]}}], "notes_on_the_results": {"doubts": ["One of the face's protons moved to, or well towards, another atom under the bound molecule. The binding includes that, and no barrier to it was searched for."]}}}, "inhibitor_on_the_clean_surfaces": {"Cu(111)": {"cell": "0.88 nm², 64 atoms before the gas, 4×4 k-points and 540 eV", "whole_molecule": {"held_by": "1 bond between its O and the face's Cu", "shortest_distances_Å": {"its O to the face's Cu": 2.08}, "bader_charge_of_the_bound_molecule_e": -0.03, "binding_energy_eV": {"r²SCAN+rVV10": -0.67, "rev-vdW-DF2": -0.47, "optB88-vdW": -0.52, "spread": "0.20 eV (30%)"}, "vibrations": "calculated", "desorption": {"log10_prefactor_per_second_at_250_C": 16.1, "log10_rate_constant_per_second": {"r²SCAN+rVV10": [9.0, 10.4, 11.3], "rev-vdW-DF2": [11.4, 12.3, 12.9], "optB88-vdW": [10.8, 11.8, 12.5], "spread": [2.4, 1.9, 1.6]}}}, "fastest_reaction_by_r²SCAN+rVV10_at_250_C": {"equation": "AcOH → OAc* + H*, by O–H scission", "doubts": ["Some of these results are doubtful; see the notes after them."], "sort": "scission of its O–H bond", "lengths_at_its_top_Å": {"O–H, parting": 1.51}, "bader_charge_of_the_gas's_atoms_at_its_end_e": -0.95, "reaction_energy_eV": {"r²SCAN+rVV10": -1.16, "rev-vdW-DF2": -0.72, "optB88-vdW": -0.79, "spread": "0.44 eV (38%)"}, "vibrations": "calculated", "log10_prefactor_per_second_at_250_C": 13.1, "notes_on_the_results": {"doubts": ["By r²SCAN+rVV10 at 250 °C its H could return within a second, so its rate holds only if that H is carried off."]}}, "other_reactions": [{"equation": "AcOH → C₂H₃O₂* + H*, by C–H scission", "r²SCAN+rVV10": {"reaction_energy_eV": -0.23}}]}, "Al₂O₃": {"doubts": ["Some of these results are doubtful; see the notes after them."], "whole_molecule": {"held_by": "1 bond between its O and the face's Al and 1 hydrogen bond between its H and the face's O", "shortest_distances_Å": {"its O to the face's Al": 1.88, "its H to the face's O": 1.4}, "its_most_stretched_bond": "O–H, by 12%", "bader_charge_of_the_bound_molecule_e": -0.08, "binding_energy_eV": {"r²SCAN+rVV10": -1.5, "rev-vdW-DF2": -1.32, "optB88-vdW": -1.42, "HSE06-D3(BJ)": -1.42, "ωB97M-V": -1.42, "spread": "0.18 eV (12%)"}, "vibrations": "calculated", "desorption": {"log10_prefactor_per_second_at_250_C": 18.4, "log10_rate_constant_per_second": {"r²SCAN+rVV10": [1.2, 4.5, 6.7], "rev-vdW-DF2": [3.3, 6.2, 8.1], "optB88-vdW": [2.2, 7.4], "HSE06-D3(BJ)": [2.2, 7.4], "ωB97M-V": [2.2, 7.4]}}}, "fastest_reaction_by_r²SCAN+rVV10_at_250_C": {"equation": "OH* + AcOH → OAc* + H₂O", "sort": "condensation of its O–H with the face's O–H group", "lengths_at_its_top_Å": {"O–H, parting": 1.03, "H–O, forming": 1.53, "Al–O, forming": 2.64}, "reaction_energy_with_the_by_product_in_the_gas_eV": {"r²SCAN+rVV10": -0.63, "rev-vdW-DF2": -0.54, "optB88-vdW": -0.62, "HSE06-D3(BJ)": -0.71, "ωB97M-V": -0.67, "spread": "0.17 eV (27%)"}, "the_same_with_the_product_settled_to_a_lower_form_which_the_rates_do_not_use_eV": {"r²SCAN+rVV10": -0.81, "rev-vdW-DF2": -0.67, "optB88-vdW": -0.75, "HSE06-D3(BJ)": -0.77, "ωB97M-V": -0.9, "spread": "0.23 eV (28%)"}, "desorption_barrier_of_the_by_product_eV": {"r²SCAN+rVV10": 0.39, "rev-vdW-DF2": 0.35, "optB88-vdW": 0.35, "HSE06-D3(BJ)": 0.23, "ωB97M-V": 0.24, "spread": "0.16 eV (41%)"}, "vibrations": "calculated and estimated", "log10_prefactor_per_second_at_250_C": 13.4}, "other_reactions": [{"equation": "AcOH → OAc* + H*, by O–H scission", "doubts": ["Some of these results are doubtful; see the notes after them."], "r²SCAN+rVV10": {"reaction_energy_eV": -1.46}, "notes_on_the_results": {"doubts": ["At 250 °C its product mostly falls back.", "Its top is a saddle that a separate search of ours found, and wasn't converged again here.", "Its reaction energy is that of a lower form of the product, to which no way was calculated."]}}], "notes_on_the_results": {"doubts": ["One of the face's protons moved to, or well towards, another atom under the bound molecule. The binding includes that, and no barrier to it was searched for."]}}}, "inhibitor_layers": {"Cu(111)": {"form": "a layer of C₂H₃O₂ from AcOH, held by O–Cu bonds (AcOH → C₂H₃O₂* + ½ H₂)", "molecules_in_the_cell": 10, "molecules_per_nm2": 6.7, "height_Å": 4.5, "bonds_to_the_face": {"O–Cu": {"for_each_molecule": 2.2, "mean_Å": 2.01}}, "share_of_the_face_hidden_from_above": 0.97, "widest_opening_from_above_Å": 0.6, "widest_opening_with_one_missing_Å": 2.1, "energy_of_adding_the_first_eV": {"r²SCAN+rVV10": -0.81, "rev-vdW-DF2": -0.52, "optB88-vdW": -0.62, "spread": "0.29 eV (36%)"}, "loss_by_heat": {"equation": "C₂H₃O₂* → C₂H₃O* + O*", "doubts": ["An acid's layer on a metal may also decompose by C–H scission, which wasn't searched, and so may go far sooner than this.", "Some of these results are doubtful; see the notes after them."], "reaction_energy_eV": {"r²SCAN+rVV10": 2.23, "rev-vdW-DF2": 2.28, "optB88-vdW": 2.32, "spread": "0.09 eV (4%)"}, "vibrations": "calculated and estimated", "notes_on_the_results": {"doubts": ["By r²SCAN+rVV10 at 250 °C its product mostly falls back, so its rate of crossing is an upper limit on its decomposing by this path.", "In C₂H₃O₂* → C₂H₃O* + O* nothing was followed to the gas. Its products lie where the path ended, which may be far above their lowest places. So the molecule may decompose nearly as fast as it crosses that top.", "At the top of C₂H₃O₂* → CH₃* + CO₂ one of the face's Cu atoms is pulled 3.0 Å out of it. The top's energy includes that, so it isn't the reaction's on a flat face."]}}, "loss_by_H₂O": {"equation": "C₂H₃O₂* + H₂O → AcOH + OH*", "doubts": ["Some of these results are doubtful; see the notes after them."], "reaction_energy_with_the_by_product_in_the_gas_eV": {"r²SCAN+rVV10": 0.68, "rev-vdW-DF2": 0.58, "optB88-vdW": 0.72, "spread": "0.14 eV (21%)"}, "vibrations": "calculated", "log10_rate_per_molecule_per_second": {"r²SCAN+rVV10": [-0.4, 0.9, 1.3], "rev-vdW-DF2": [-1.0, -0.6, -0.3], "optB88-vdW": [-1.1, -0.4, -0.1], "spread": [0.7, 1.5, 1.6]}, "notes_on_the_results": {"doubts": ["This is of H₂O's binding. The face has rearranged under the bound molecule, in that 2 of its Cu–O bonds parted. The binding includes that, and no barrier to it was searched for."]}}}, "Al₂O₃": {"form": "a layer of C₂H₃O₂ from AcOH, held by O–Al bonds, in place of some of the face's OH (AcOH + OH* → C₂H₃O₂* + H₂O)", "height_Å": 2.7, "bonds_to_the_face": {"O–Al": {"for_each_molecule": 1.7, "mean_Å": 1.9}}, "hydrogen_bonds": {"the face's O–H to its O": {"for_each_molecule": 0.3, "mean_Å": 1.66}}, "share_of_the_face_hidden_from_above": 0.86, "widest_opening_from_above_Å": 1.9, "widest_opening_with_one_missing_Å": 3.0, "face's_protons_left_in_the_cell": {"O–H": 2}, "energy_of_adding_the_first_eV": {"r²SCAN+rVV10": -0.81, "rev-vdW-DF2": -0.65, "optB88-vdW": -0.74, "HSE06-D3(BJ)": -0.77, "ωB97M-V": -0.88, "spread": "0.23 eV (28%)"}, "loss_by_heat": {"equation": "C₂H₃O₂* + H* → AcOH", "doubts": ["Some of these results are doubtful; see the notes after them."], "reaction_energy_with_the_by_product_in_the_gas_eV": {"r²SCAN+rVV10": 1.82, "rev-vdW-DF2": 1.57, "optB88-vdW": 1.78, "HSE06-D3(BJ)": 1.63, "ωB97M-V": 1.86, "spread": "0.29 eV (16%)"}, "vibrations": "calculated and estimated", "notes_on_the_results": {"doubts": ["Its top has no imaginary vibration among the atoms that were moved, so it's very flat, or needs more of the face to move.", "Bonds other than its own changed too, and the energies include that.", "The step C₂H₃O₂* + H* → AcOH uses up a cell's 2 remaining acidic H, so by itself it can take at most 2 of its 6 molecules, and only thins the layer.", "The layer is crowded, in that its weakest molecule gains 1.1 eV less than a lone one in r²SCAN+rVV10. Any one molecule's loss can relieve that, so a fast loss may only thin the layer."]}}, "loss_by_H₂O": {"equation": "C₂H₃O₂* + H₂O → AcOH + OH*", "doubts": ["Where a top has no imaginary vibration, its softest one is taken as the reaction's.", "Some of these results are doubtful; see the notes after them."], "reaction_energy_with_the_by_product_in_the_gas_eV": {"r²SCAN+rVV10": 0.37, "rev-vdW-DF2": 0.3, "optB88-vdW": 0.41, "HSE06-D3(BJ)": 0.38, "ωB97M-V": 0.43, "spread": "0.13 eV (35%)"}, "vibrations": "calculated", "log10_rate_per_molecule_per_second": {"r²SCAN+rVV10": [-3.2, -2.4, -1.9], "rev-vdW-DF2": [-4.2, -3.3], "optB88-vdW": [-4.7, -3.6, -2.9], "HSE06-D3(BJ)": [-5.1, -4.0, -3.2], "ωB97M-V": [-3.8, -2.9, -2.3]}, "notes_on_the_results": {"doubts": ["A stretch of its way has no located saddle, and a higher one may lie there.", "Its top has no imaginary vibration among the atoms that were moved, so it's very flat, or needs more of the face to move.", "The layer is crowded, in that its weakest molecule gains 1.1 eV less than a lone one in r²SCAN+rVV10. Any one molecule's loss can relieve that, so a fast loss may only thin the layer."]}}, "notes_on_the_results": {"doubts": ["At 200 °C, with the inhibitor at 100 Pa and what it gives off at 0.1 Pa, this layer's free energy is up to 0.5 eV a cell above that of a layer of 4 molecules, by r²SCAN+rVV10 and a lone molecule's thermal terms. So it would fill only with more of the inhibitor, or less of that gas."]}}}, "precursor_on_a_full_layer": {"Cu(111)": {"cell": "1.48 nm², with 178 atoms in the slab and its layer, 2×2 k-points and a cutoff of 540 eV", "doubts": ["Some of these results are doubtful; see the notes after them."], "whole_molecule": {"held_by": "bonding of its Hf to an inhibitor's O", "shortest_distances_Å": {"its Hf to an inhibitor's O": 2.02}, "height_of_its_Hf_above_the_undisturbed_layer's_highest_heavy_atom_Å": 2.2, "bader_charge_of_the_bound_molecule_e": -0.16, "binding_energy_eV": {"r²SCAN+rVV10": -1.05, "rev-vdW-DF2": -0.76, "optB88-vdW": -0.94, "spread": "0.29 eV (28%)"}, "vibrations": "estimated", "desorption": {"log10_prefactor_per_second_at_250_C": 16.8, "log10_rate_constant_per_second": {"r²SCAN+rVV10": [5.0, 7.3, 8.8], "rev-vdW-DF2": [8.5, 10.1, 11.2], "optB88-vdW": [6.3, 8.4, 9.7], "spread": [3.5, 2.8, 2.4]}}}, "other_reactions": [{"equation": "[C₂H₃O₂]* + HfCl₄ → Cl* + [C₂H₃O₂]HfCl₃*, where the inhibitor's group is in square brackets", "r²SCAN+rVV10": {"reaction_energy_eV": -1.38}, "notes_on_the_results": {"doubts": ["At 250 °C its product mostly falls back."]}}], "notes_on_the_results": {"doubts": ["The search moved inhibitors by up to 2.6 Å across the face, and the energies include that. No barrier to those moves was calculated, so the layer may block more than this shows."]}}, "Al₂O₃": {"doubts": ["Some of these results are doubtful; see the notes after them."], "not_searched": ["The clean face's reaction HfCl₄ → HfCl₃* + Cl* wasn't searched here.", "The products of exchange of its Cl with the face's O–H didn't keep their bonds as DFT relaxed them."], "whole_molecule": {"held_by": "bonding of its Hf to an inhibitor's O", "shortest_distances_Å": {"its Hf to an inhibitor's O": 2.19}, "height_of_its_Hf_above_the_undisturbed_layer's_highest_heavy_atom_Å": 1.0, "bader_charge_of_the_bound_molecule_e": -0.09, "binding_energy_eV": {"r²SCAN+rVV10": -1.88, "rev-vdW-DF2": -1.5, "optB88-vdW": -1.75, "HSE06-D3(BJ)": -1.84, "ωB97M-V": -2.04, "spread": "0.54 eV (29%)"}, "vibrations": "estimated", "desorption": {"log10_prefactor_per_second_at_250_C": 18.7, "log10_rate_constant_per_second": {"r²SCAN+rVV10": [-2.7, 1.4, 4.2], "rev-vdW-DF2": [1.9, 5.1, 7.3], "optB88-vdW": [-1.1, 2.7], "HSE06-D3(BJ)": [-2.2, 1.8, 4.5], "ωB97M-V": [-4.6, -0.1, 2.9]}}}, "fastest_reaction_by_r²SCAN+rVV10_at_250_C": {"equation": "[C₂H₃O₂]* + HfCl₄ → Cl* + [C₂H₃O₂]HfCl₃*, where the inhibitor's group is in square brackets", "doubts": ["Some of these results are doubtful; see the notes after them."], "sort": "an attack at the O that anchors the inhibitor, with a ligand going to the face's Al", "lengths_at_its_top_Å": {"Hf–Cl, parting": 3.35, "Hf–O, forming": 2.32, "Cl–Al, forming": 2.44}, "reaction_energy_eV": {"r²SCAN+rVV10": 0.19, "rev-vdW-DF2": 0.55, "optB88-vdW": 0.31, "HSE06-D3(BJ)": 0.3, "ωB97M-V": 0.03, "spread": "0.52 eV (274%)"}, "vibrations": "estimated", "log10_prefactor_per_second_at_250_C": 13.1, "notes_on_the_results": {"doubts": ["By r²SCAN+rVV10 at 250 °C its product mostly falls back, so its rate rests on the assumed further step, and would be higher if that is quicker.", "The search met a form of the layer that lies 0.28 eV below the one that it was given, and its energies count from that."]}}, "notes_on_the_results": {"doubts": ["The search met a form of the layer that lies 0.28 eV below the one that it was given, and its energies count from that.", "The search moved inhibitors by up to 2.3 Å across the face, and the energies include that. No barrier to those moves was calculated, so the layer may block more than this shows.", "Other bonds changed too, or an inhibitor was pushed up, and the energies include that."]}}}, "precursor_on_a_layer_with_one_molecule_missing": {"Cu(111)": {"cell": "1.48 nm², with 171 atoms in the slab and its layer, 2×2 k-points and a cutoff of 540 eV", "doubts": ["Some of these results are doubtful; see the notes after them."], "not_searched": ["The products of scission of its Hf–Cl bond didn't keep their bonds as DFT relaxed them."], "whole_molecule": {"held_by": "bonding of its Hf to an inhibitor's O and bonding of its Cl to the face's Cu", "shortest_distances_Å": {"its Cl to the face's Cu": 2.35, "its Hf to an inhibitor's O": 2.06}, "height_of_its_Hf_above_the_undisturbed_layer's_highest_heavy_atom_Å": 0.4, "bader_charge_of_the_bound_molecule_e": -0.04, "binding_energy_eV": {"r²SCAN+rVV10": -2.28, "rev-vdW-DF2": -1.82, "optB88-vdW": -2.08, "spread": "0.46 eV (20%)"}, "vibrations": "estimated", "desorption": {"log10_prefactor_per_second_at_250_C": 16.8, "log10_rate_constant_per_second": {"r²SCAN+rVV10": [-9.6, -4.6, -1.1], "rev-vdW-DF2": [-4.2, -0.1, 2.6], "optB88-vdW": [-7.2, -2.6, 0.5], "spread": [4.5, 3.7]}}}, "notes_on_the_results": {"doubts": ["The search moved inhibitors by up to 2.5 Å across the face, and the energies include that. No barrier to those moves was calculated, so the layer may block more than this shows."]}}, "Al₂O₃": {"doubts": ["Some of these results are doubtful; see the notes after them."], "not_searched": ["The clean face's reaction HfCl₄ → HfCl₃* + Cl* wasn't searched here.", "The products of an attack at the O that anchors the inhibitor, with a ligand going to the face's Al didn't keep their bonds as DFT relaxed them."], "whole_molecule": {"held_by": "bonding of its Hf to an inhibitor's O and hydrogen bonding of its Cl to the face's H", "shortest_distances_Å": {"its Cl to the face's H": 2.18, "its Hf to an inhibitor's O": 2.12}, "height_of_its_Hf_above_the_undisturbed_layer's_highest_heavy_atom_Å": -0.4, "bader_charge_of_the_bound_molecule_e": -0.11, "binding_energy_eV": {"r²SCAN+rVV10": -1.74, "rev-vdW-DF2": -1.43, "optB88-vdW": -1.69, "HSE06-D3(BJ)": -1.8, "ωB97M-V": -1.91, "spread": "0.48 eV (28%)"}, "vibrations": "estimated", "desorption": {"log10_prefactor_per_second_at_250_C": 18.2, "log10_rate_constant_per_second": {"r²SCAN+rVV10": [-2.7, 1.3, 4.0], "rev-vdW-DF2": [1.0, 4.3, 6.5], "optB88-vdW": [-2.1, 1.8, 4.4], "HSE06-D3(BJ)": [-3.5, 0.7, 3.5], "ωB97M-V": [-4.7, -0.3, 2.6], "spread": [5.7, 4.6, 3.9]}}}, "fastest_reaction_by_r²SCAN+rVV10_at_250_C": {"equation": "O–H* + HfCl₄ → O–HfCl₃* + HCl", "doubts": ["Some of these results are doubtful; see the notes after them."], "sort": "exchange of its Cl with the face's O–H", "lengths_at_its_top_Å": {"O–H, parting": 1.52, "H–Cl, forming": 1.42, "Hf–O, forming": 2.16}, "reaction_energy_with_the_by_product_in_the_gas_eV": {"r²SCAN+rVV10": -0.29, "rev-vdW-DF2": -0.12, "optB88-vdW": -0.41, "HSE06-D3(BJ)": -0.48, "ωB97M-V": -0.54, "spread": "0.42 eV (145%)"}, "vibrations": "calculated and from the clean face and estimated", "log10_prefactor_per_second_at_250_C": 13.1, "notes_on_the_results": {"doubts": ["In DFT its products didn't keep the equation's bonds while they lay together on the surface, so only their energy apart is given.", "The search met a form of the layer that lies 0.39 eV below the one that it was given, and its energies count from that.", "The search moved inhibitors by up to 3.7 Å across the face, and the energies include that. No barrier to those moves was calculated, so the layer may block more than this shows.", "Other bonds changed too, or an inhibitor was pushed up, and the energies include that."]}}, "notes_on_the_results": {"doubts": ["The search met a form of the layer that lies 0.58 eV below the one that it was given, and its energies count from that.", "Other bonds changed too, or an inhibitor was pushed up, and the energies include that."]}}}, "comparison": {"about": "These are calculated steps on ideal slabs, and no forecast of whether or where a film grows, even where the methods agree. A rule that we built on such steps called 22 of 50 published cases of selective deposition rightly (44%), where always saying “no selectivity” gets 25. What follows comes from the same states as the rates above. The precursor's uptake is how often an empty site gains it for at least a second. Where the bound molecule stays that long, every collision is assumed to count, less any that a calculated saddle before that state turns back. Otherwise it's the collisions times the chance of its likeliest reaction that leaves its central atom there. It has a range where a product can fall back or carry that atom off, or where the whole molecule, if it ignored its neighbours, would fill most sites but leaves within a second, as the further step that uses that state up takes a second or no time. Where r²SCAN+rVV10 has a by-product leave within that second, its calculated exit is the further step, and gives no range. By our own criterion the inhibitor stays where a lone molecule takes the layer's form within 100 s at 100 Pa, and then can't return to the gas within a second. A form that loses an H to a metal, or an acidic one to a bare metallic nitride's N or a metal's adsorbed O (whose hop to the metal is assumed), stays instead unless it's over 0.2 eV uphill in free energy, with that H adsorbed or gone as H₂ at 0.1 Pa, and always where we lack the H's energy. The layer is then taken to be complete, unless heat removes one of its molecules, or takes one over the top of a scission on a metal (other than a β hydrogen's), within a second, which may only thin it, and the precursor then has no rate. Nor has it where a form that wouldn't last crosses such a top, or loses one of two fragments other than H, sooner than it returns to the gas. Otherwise, where no form stays the surface is taken to be clean, though a few molecules may still break there, and where only another form does, whose layer wasn't calculated, the precursor has no rate. A layer is full by our own cut-off on what a further molecule gains, and a missing molecule's site is as it was before the inhibitor came. Further bonds, cross-links and reactions of a molecule's leftover ligands are left out, and only a few sorts of loss were searched. A form that has given off a by-product is assumed not to return, though on a hydroxylated oxide it might, by taking a neighbouring OH's proton.", "the_inhibitor's_fate": {"Cu(111)": {"note": "These leave out a possible way of decomposing, which wasn't searched.", "r²SCAN+rVV10": ["stays", "stays", "stays"], "rev-vdW-DF2": ["stays", "stays", "stays but may not fill its layer"], "optB88-vdW": ["stays", "stays", "stays"]}, "Al₂O₃": {"rev-vdW-DF2": ["stays but may not fill its layer", "stays but may not fill its layer", "stays but may not fill its layer"], "optB88-vdW": ["stays but may not fill its layer", "stays but may not fill its layer", "stays but may not fill its layer"], "ωB97M-V": ["stays but may not fill its layer", "stays but may not fill its layer", "stays but may not fill its layer"]}}, "log10_of_the_precursor's_uptake_on_Cu(111)_over_that_on_Al₂O₃": {"without the inhibitor": {"r²SCAN+rVV10": ["-3.0 to 0.0", "-5.5 to 0.0", "-7.2 to 0.0"], "rev-vdW-DF2": ["-8.8 to 0.0", "-10.2 to 0.0", "-11.1 to -0.1"], "optB88-vdW": ["-8.1 to 0.0", "-9.6 to 0.0", "-10.6 to 0.0"], "spread": [5.8, 4.7, 3.9]}}, "at_250_C": {"the inhibitor": "By r²SCAN+rVV10, on Cu(111) the inhibitor stays, and on Al₂O₃ it stays but may not fill its layer. On Cu(111) the layer's form lasts only if the H that it loses is carried off. On Cu(111) H₂O removes a better-held molecule of the layer in about 10^-1 s (C₂H₃O₂* + H₂O → AcOH + OH*, +0.7 eV). What that leaves can differ from the calculated gap. On Cu(111) the layer may decompose far sooner than calculated, by a scission that wasn't searched. On Al₂O₃ H₂O removes a better-held molecule of the layer in very roughly 10^2 s (C₂H₃O₂* + H₂O → AcOH + OH*, +0.4 eV), which may only thin it, as it's crowded. What that leaves can differ from the calculated gap. On Al₂O₃ the full layer's free energy is up to 0.4 eV a cell above that of 4 of its 6 molecules, with its by-product at 0.1 Pa, so it may not fill.", "without the inhibitor": "By r²SCAN+rVV10, on Cu(111) the precursor is taken up by reacting (HfCl₄ → HfCl₃* + Cl*), at about 10^-1 s⁻¹, or at about 10^4 s⁻¹ if that product, which can fall back, is used up at once. On Al₂O₃ the precursor binds by 2.6 eV and stays, and is assumed to be taken up at every collision, which is an upper limit, as any barrier on its way in is left out. Its calculated uptake is left undecided between the two by all 3 methods."}}, "run_times": {"about": "Measured hours of all the calculations that this pair draws on, most of which other records share. A card is a GPU.", "programs": ["dft", "dft", "PET-MAD-S 1.6.0", "dft-python", "simple-dftd3 1.7"], "r²SCAN+rVV10": {"core_hours": 946.84}, "rev-vdW-DF2": {"core_hours": 157.9}, "optB88-vdW": {"core_hours": 166.51}, "HSE06-D3(BJ)": {"core_hours": 11.89, "card_hours": 0.17}, "ωB97M-V": {"core_hours": 39.73, "card_hours": 0.31}, "searches, and other runs": {"core_hours": 932.92, "card_hours": 0.34}}}